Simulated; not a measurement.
{"formula": "Ca2Cu2In", "space_group": "C2/c", "property": "Bader charges", "method": {"name": "r²SCAN, with Bader's analysis of the density", "program": "our DFT code", "known_error": "In our tests on over 100 crystals, our DFT code's and VASP's mean charges of an element differed by 0.01 e in the median, and by about 0.3 e at most, in perchlorates, where our DFT code's match a calculation with all the electrons."}, "notes": ["A Bader charge is not an oxidation state: in a salt it's usually smaller, and in an alloy it also counts how the atoms share the space.", "Our own script averages the atoms' charges, and gives any maximum of the density on a bond between two like atoms of a non-metal or metalloid to those atoms.", "Electrons between the atoms, as in an electride, count as an atom's unless the density has a maximum there."], "caution": "The crystal's structure or ground state is in some doubt; see the notes after the results.", "values": {"mean_charges_e": {"Ca": 1.33, "Cu": -0.87, "In": -0.93}, "mean_basin_volumes_Å3": {"Ca": 15.1, "Cu": 23.8, "In": 33.5}}, "structure": {"cell": {"a": 9.898, "b": 5.698, "c": 8.125, "beta": 103.62}, "sites": [["Ca", "8f", 0.1489, 0.1444, 0.1487], ["Cu", "8f", 0.1414, 0.3548, 0.4986], ["In", "4e", 0, 0.6457, 0.25]], "relaxed_in": "r²SCAN", "starting_structure": "a calculated one from the Alexandria database"}, "ground_state": {"method": "r²SCAN", "program": "our DFT code", "energy_above_hull_meV_per_atom": 28, "magnetic_order": "none"}, "notes_on_the_results": {"notes": ["The remaining notes are on the crystal's structure and ground state.", "Another structure of this formula, one built by analogy with a form of Ca₂Cu₂Ga, in space group Immm, lies 6 meV per atom below the crystal."]}, "run_times": {"this_property": ["Our DFT code, r²SCAN single point with Bader charges (10 atoms, 405 k-points): 15 s on 16 vCPUs (AMD EPYC)."]}}